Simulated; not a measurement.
{"formula": "NH4SmHP3O10", "space_group": "P-1", "property": "electric field gradients and quadrupole couplings", "method": {"name": "r²SCAN+rVV10", "program": "our DFT code", "known_error": "In our tests on 74 crystals, 83 quadrupole couplings of various elements lay typically 10% from the measured ones, and within 25% four times in five, though small ones can be far off."}, "notes": ["The gradients are for atoms at rest. Vzz is the tensor's principal value of largest size. A coupling is the size of eQVzz/h, for the isotope's tabulated quadrupole moment Q (Stone, IAEA, INDC(NDS)-0833, 2021). A site's number counts its element's sites in the structure's order.", "Our tests had no ²H, and no ¹⁴N in a molecule. Where water or a CH₃, NH₃ or NH₄ group turns, a measured coupling is an average, and can be far smaller.", "Any hyperfine field from the 4f moments of Sm is left out.", "The remaining notes are on the crystal's structure and ground state.", "Sm is calculated as trivalent, with its 4f electrons held in the core, so their moment and levels are left out. Its PAW file is pslibrary's, regenerated with an added f projector that was set by agreement with VASP.", "Sm's empty 4f level may really lie below the conduction band, and narrow the gap.", "The gap in r²SCAN+rVV10 is usually too narrow, unless a real 4f level lies inside it."], "caution": "Some of these results are doubtful; see the notes after them.", "structure": {"cell": {"a": 6.961, "b": 7.674, "c": 8.558, "alpha": 73.13, "beta": 73.71, "gamma": 82.53}, "sites": [["N", "2i", 0.1982, 0.2159, 0.0295], ["H", "2i", 0.106, 0.2478, 0.9499], ["H", "2i", 0.1486, 0.1047, 0.1274], ["H", "2i", 0.1955, 0.321, 0.0818], ["H", "2i", 0.3101, 0.6948, 0.0787], ["H", "2i", 0.3439, 0.194, 0.9609], ["Sm", "2i", 0.2283, 0.1308, 0.5072], ["P", "2i", 0.145, 0.5347, 0.6401], ["P", "2i", 0.3275, 0.806, 0.3416], ["P", "2i", 0.3278, 0.7266, 0.8139], ["O", "2i", 0.0436, 0.3486, 0.3358], ["O", "2i", 0.1331, 0.9265, 0.3698], ["O", "2i", 0.13, 0.3333, 0.6783], ["O", "2i", 0.1978, 0.8915, 0.7556], ["O", "2i", 0.2514, 0.6405, 0.0087], ["O", "2i", 0.2759, 0.5982, 0.4493], ["O", "2i", 0.2827, 0.5602, 0.7508], ["O", "2i", 0.4121, 0.7986, 0.1625], ["O", "2i", 0.4503, 0.2535, 0.2411], ["O", "2i", 0.4644, 0.8669, 0.4246]], "relaxed_in": "r²SCAN+rVV10", "starting_structure": "a measured one from the Crystallography Open Database"}, "values": {"sites": {"N": {"Vzz_1e21_V_per_m2": -1.04, "asymmetry": 0.32, "Vzz_axis": "towards a neighbouring H", "isotope": "14N", "quadrupole_coupling_size_MHz": 0.516, "highest_NQR_line_MHz": 0.428}, "H1": {"Vzz_1e21_V_per_m2": 3.18, "asymmetry": 0.04, "isotope": "2H", "quadrupole_coupling_size_MHz": 0.22, "highest_NQR_line_MHz": 0.167}, "H2": {"Vzz_1e21_V_per_m2": 3.09, "asymmetry": 0.03, "isotope": "2H", "quadrupole_coupling_size_MHz": 0.214, "highest_NQR_line_MHz": 0.162}, "H3": {"Vzz_1e21_V_per_m2": 3.08, "asymmetry": 0.02, "isotope": "2H", "quadrupole_coupling_size_MHz": 0.213, "highest_NQR_line_MHz": 0.16}, "H4": {"Vzz_1e21_V_per_m2": 2.38, "asymmetry": 0.14, "isotope": "2H", "quadrupole_coupling_size_MHz": 0.164, "highest_NQR_line_MHz": 0.129}, "H5": {"Vzz_1e21_V_per_m2": 2.47, "asymmetry": 0.02, "isotope": "2H", "quadrupole_coupling_size_MHz": 0.171, "highest_NQR_line_MHz": 0.129}, "Sm": {"Vzz_1e21_V_per_m2": null}, "P1": {"Vzz_1e21_V_per_m2": -6.67, "asymmetry": 0.64}, "P2": {"Vzz_1e21_V_per_m2": 5.77, "asymmetry": 0.67}, "P3": {"Vzz_1e21_V_per_m2": 6.1, "asymmetry": 0.75}, "O1": {"Vzz_1e21_V_per_m2": 8.22, "asymmetry": 0.19, "isotope": "17O", "quadrupole_coupling_size_MHz": 5.09, "highest_NQR_line_MHz": 1.51}, "O2": {"Vzz_1e21_V_per_m2": 8.04, "asymmetry": 0.21, "isotope": "17O", "quadrupole_coupling_size_MHz": 4.98, "highest_NQR_line_MHz": 1.48}, "O3": {"Vzz_1e21_V_per_m2": 8.33, "asymmetry": 0.26, "isotope": "17O", "quadrupole_coupling_size_MHz": 5.16, "highest_NQR_line_MHz": 1.53}, "O4": {"Vzz_1e21_V_per_m2": 8.32, "asymmetry": 0.23, "isotope": "17O", "quadrupole_coupling_size_MHz": 5.15, "highest_NQR_line_MHz": 1.53}, "O5": {"Vzz_1e21_V_per_m2": 11.1, "asymmetry": 0.89, "isotope": "17O", "quadrupole_coupling_size_MHz": 6.87, "highest_NQR_line_MHz": 1.85}, "O6": {"Vzz_1e21_V_per_m2": 12.4, "asymmetry": 0.54, "isotope": "17O", "quadrupole_coupling_size_MHz": 7.69, "highest_NQR_line_MHz": 2.19}, "O7": {"Vzz_1e21_V_per_m2": 13.4, "asymmetry": 0.29, "isotope": "17O", "quadrupole_coupling_size_MHz": 8.3, "highest_NQR_line_MHz": 2.45}, "O8": {"Vzz_1e21_V_per_m2": 8.17, "asymmetry": 0.33, "isotope": "17O", "quadrupole_coupling_size_MHz": 5.05, "highest_NQR_line_MHz": 1.49}, "O9": {"Vzz_1e21_V_per_m2": 8.35, "asymmetry": 0.28, "isotope": "17O", "quadrupole_coupling_size_MHz": 5.17, "highest_NQR_line_MHz": 1.53}, "O10": {"Vzz_1e21_V_per_m2": 8.52, "asymmetry": 0.24, "isotope": "17O", "quadrupole_coupling_size_MHz": 5.28, "highest_NQR_line_MHz": 1.56}}}, "ground_state": {"method": "r²SCAN+rVV10", "program": "our DFT code", "energy_above_hull_meV_per_atom": 0, "magnetic_order_without_4f_moments": "none"}, "notes_on_the_results": {"notes": ["In 10²¹ V/m², Vzz comes out as +7.92 (asymmetry 0.74) at Sm. That isn't given as a value, since the 4f electrons are frozen as a round shell, which leaves out their own gradient.", "By Löwdin's projections, N's p orbital along the axis of Vzz holds 1.43 electrons, and the two across it 1.40 each on average. These counts move charge from anions to cations, so they compare only between sites with like neighbours, and to about 0.03 electron. In our tests an imbalance of under 0.2 electron followed the gradient poorly.", "Where the asymmetry is near 1, Vzz's sign and axis say little."]}, "run_times": {"this_property": ["Our DFT code, r²SCAN+rVV10 single point with electric field gradients (40 atoms, 100 k-points): 22 s on 16 vCPUs (AMD EPYC).", "Our DFT code, r²SCAN+rVV10 single point (40 atoms, 100 k-points): 41 s on 16 vCPUs (AMD EPYC).", "Together these used 17 vCPU-minutes."]}}